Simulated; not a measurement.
{"title": "Selective deposition: a molecule's loss from a full layer of Hacac [acetylacetone (enol)] on bare Ru(0001), by NH₃ [ammonia]", "notation": "A star marks what is bound to the surface. Where an atom or a bond is called the face's, it may be the layer's.", "scope": "Only a few sorts of loss were searched, and “the by-product” is whatever leaves the layer. The co-reactant has to react within the layer. Any that splits elsewhere on the metal and diffuses in is left out. No other isomer of what leaves was searched.", "series": [{"series": "Selective deposition: a molecule's loss from a layer of Hacac [acetylacetone (enol)] on each surface, by NH₃ [ammonia]", "what_changes": "the surface"}, {"series": "Selective deposition: a molecule's loss from a layer of each inhibitor on bare Ru(0001), by NH₃ [ammonia]", "what_changes": "the inhibitor"}, {"series": "Selective deposition: a molecule's loss from a layer of Hacac [acetylacetone (enol)] on bare Ru(0001), by each co-reactant", "what_changes": "the co-reactant"}], "method": {"slab": "The slab was cut from the bulk crystal, with 4 atomic layers. The lowest 2 are held at the bulk's places. Its pattern was then repeated in a wider cell. It carries a layer of C₅H₇O₂ from Hacac, held by C–Ru and O–Ru bonds (Hacac → C₅H₇O₂* + ½ H₂), with 4 in the cell, or 2.5 per nm². Learned potentials proposed that packing, and it's full by our own criterion. For each sort of loss up to three molecules were tried, from the half that the potential finds better held (or the nearest pairs, for a disulfide), and the easiest is given. A weaker one may go sooner, and the last ones later. For this record DFT relaxed all but the 50 held atoms of the slab's 156 (Ru₁₀₀C₂₀H₂₈O₈), in a periodic cell of 13.49 by 13.49 Å at 120° (1.57 nm²) that is 27.5 Å high.", "dft": "Plane-wave PAW DFT, with a cutoff of 540 eV (around which the plane waves fade out), a 2×2 mesh of k-points shifted from Γ by 0.5 and 0.5 of a step, Gaussian smearing of 0.2 eV and a dipole correction. Each gas is one molecule in a box, at the same cutoff. Structures were converged on r²SCAN+rVV10's own forces, to 0.03 eV/Å unless a doubt says otherwise, by our optimiser, in which a learned potential only chooses the next point. Each energy is then a single point with a search for lower electronic states, magnetic ones included. The values in optB88-vdW, rev-vdW-DF2 and RPBE are such single points on r²SCAN+rVV10's structures, and not those methods' own minima or saddles. RPBE has no dispersion term, so can put a state that dispersion binds, as it does a large adsorbed molecule, far too high.", "search_for_poses": "The bound state is the lowest unreacted one that the searches for reactions met, so only places near the reacting sites were tried.", "search_for_reactions": "The sorts of reaction were chosen by rule, from the molecule's groups and the face's sites. Each was searched with the potential PET-MAD (PET-MAD-S 1.6, learned from r²SCAN without spin), with D3(BJ) added, from many docked starts at a few sites of each kind, by climbing from half-made bonds and by driving them. DFT followed the likeliest paths of the likeliest sorts, going by their tops and by how firmly their products are held. A product is its own path's, and a lower one may lie at another site. A saddle has a negative curvature in DFT, and was followed down on both sides. No barrier was searched for between the gas, the bound state and a path's own start. A lower path, or another reaction altogether, may exist.", "warnings": "The optimiser's points go through the program's interface for dynamics, which can warn of a trajectory's energy whenever the search jumps to an unrelated structure. A real change of electronic state at a given structure shows against its single point, and is then listed as a doubt.", "states": "All of these are r²SCAN+rVV10's, unless a key names another method. An atom's number is its place in the cell, and a bonded neighbour is any atom within about 1.3 times the sum of the covalent radii, which at a saddle can be a mere contact. Energies count from the surface before the step, with any arriving gas far away. An imaginary wavenumber is from DFT's curvature along a direction that the optimiser's model gave, so its size is a lower limit. Where a molecule has no bound empty level, its LUMO is a state of its box. A d band's centre is taken from 10 eV below the Fermi level to 5 eV above. The dipole is the whole cell's, and is positive where its positive end is on top. Lists of vibrations hold the other atoms still, and so can give a smaller imaginary one. Positions are those of the molecule and the atoms that hold it, with the vacuum along +z."}, "known_errors": ["This method's transition states missed our check against measurements: r²SCAN+rVV10 put 18 of 19, mostly of small molecules on silicon and metals, lower against the gas than experiments do, and was off by 0.38 eV on average (76% of their mean size, or 3.7 decades in a rate at 250 °C), and rev-vdW-DF2 by 0.30 eV (59%). A second check judged r²SCAN+rVV10's mean errors by pass marks that we fixed beforehand. Its measurements are mostly of small molecules, and its desorptions mostly of weakly bound ones, near 200 K. The 55 free-energy barriers to desorption from metals were 22% off, mostly too high, which passes, but is no better than guessing one value for all (rev-vdW-DF2 was 30% off, mostly too low, and misses). Without Au and Ag r²SCAN+rVV10's error is 32%, which would miss. The 31 on bare oxides and graphite were 18% off, which passes (rev-vdW-DF2 was 29% off, and misses). The 20 prefactors of desorption were 1.5 decades off, mostly too high, which only just passes, but is no better than guessing one value for all. The 16 free-energy barriers to a first reaction on metals were 26% off, mostly too low, which misses (rev-vdW-DF2 was 26% off, mostly too low, and misses). The 14 free-energy barriers to a layer's decomposition on metals were 51% off, mostly too high, which misses, and is no better than guessing one value for all (rev-vdW-DF2 was 50% off, and misses). The worst was four times too high, in a perfect layer that left its fragments no free site, and 3 more layers gave no value. The 10 chances that a precursor reacts at a collision were 4.2 decades off, too high in 8, which misses, and is no better than guessing one value for all (rev-vdW-DF2 was 4.0 decades off, too high in 8, and misses). About half of those references are our estimates from the dose that saturates a face, whereas the calculation is for its best site. The 12 chances that H₂ or CH₄ reacts at a collision with a metal were 1.6 decades off, too high in 12, which passes (rev-vdW-DF2 was 1.0 decades off, too high in 10, and passes). The 43 full layers' densities were 27% off, which misses. On metals the outcome was right for 42 of 43 molecules that react on heating, and 18 of 27 that leave whole, which misses. Another 5 of its slowest cases hadn't ended. No rate was checked for a precursor of Mo, Ru or Hf, on a native oxide, or for any precursor on a layer.", "Outside the rates, energies are electronic ones, extrapolated to no smearing, with no zero-point, thermal or entropy terms and no spin–orbit coupling. They hold for this slab and coverage, and the slab's size wasn't varied for this case.", "The layer is one small, perfect patch, and its neighbours' rearranging adds noise to every energy. A molecule beside a gap, a step or an earlier loss may go much sooner. One that has made further bonds to the face or to its neighbours, which this layer leaves out, may go much later.", "These are calculated steps on ideal slabs, and no forecast of whether or where a film grows, even where the methods agree. A rule that we built on such steps called 22 of 50 published cases of selective deposition rightly (44%), where always saying “no selectivity” gets 25."], "doubts": ["Some of these results are doubtful; see the notes after them."], "binding": {"value": {"quantity": "adsorption energy, which is negative where it binds. With its sign turned it's the barrier to desorption, if none lies in the way of adsorption", "eV": {"r²SCAN+rVV10": -0.83, "optB88-vdW": -0.63, "rev-vdW-DF2": -0.65, "RPBE": 0.32}, "agreement": "The slab's 3 methods with dispersion agree on the sign, and span 0.20 eV, or 24% of r²SCAN+rVV10's value. RPBE, without dispersion, has the opposite sign to r²SCAN+rVV10."}, "held_by": "1 bond between its N and the face's Ru, 3 hydrogen bonds between its H and the face's O and 1 hydrogen bond between its N and the face's H", "shortest_distances_Å": {"its N to the face's Ru": 2.19, "its H to the face's O": 1.76, "its N to the face's H": 2.31}, "states": {"the surface alone": {"bonded_neighbours_Å": {"Ru99": "9 Ru at 2.54 to 2.71", "O103": "C102 1.33, Ru78 2.11"}, "bader_charges_e": {"Ru99": 0.02, "O103": -1.18}, "work_function_eV": 3.36, "d_band_centres_from_the_fermi_level_eV": {"Ru99": -1.78}, "dipole_e_Å": 1.52}, "the free molecule": {"bonded_neighbours_Å": {"N157": "H159 1.01, H158 1.01, H160 1.01", "H158": "N157 1.01"}, "bader_charges_e": {"N157": -1.05, "H158": 0.35}, "homo_lumo_gap_eV": {"r²SCAN+rVV10": 6.23}}, "the bound molecule": {"bonded_neighbours_Å": {"Ru99": "N157 2.19, 9 Ru at 2.58 to 2.74", "O103": "C102 1.34, Ru78 2.17", "N157": "H159 1.01, H160 1.01, H158 1.02, Ru99 2.19", "H158": "N157 1.02"}, "bader_charges_e": {"Ru99": 0.16, "O103": -1.19, "N157": -1.13, "H158": 0.47, "sum over the atoms from the gas": 0.15}, "work_function_eV": 3.18, "dipole_e_Å": 1.68}}, "vibrations": {"method": "r²SCAN+rVV10, harmonic, with imaginary wavenumbers written as negative", "moving_atoms": "H4NO2", "zero_point_energy_less_the_reactants_eV": 0.15, "wavenumbers_per_cm": [3547, 3482, 3268, 2153, 1725, 1626, 1575, 1203, 1132, 789, 744, 720, 652, 499, 487, 438, 382, 373, 345, 322, 215]}, "positions_Å": "Ru78 6.74 0.78 12.32; Ru99 5.37 -1.55 12.33; C102 8.16 -0.13 14.46; O103 7.03 0.59 14.47; N157 5.19 -1.41 14.50; H158 5.87 -0.70 14.79; H159 4.27 -1.09 14.79; H160 5.36 -2.29 14.97"}, "reactions": [{"sort": "the group's replacement by the co-reactant", "equation": "C₅H₇O₂* + NH₃ → Hacac + NH₂*", "reacting_bonds": {"where_the_path's_search_began": "at a Ru atom bonded to two C and nine Ru, for the first molecule that was tried", "bonds_to_form": ["H158–C143"], "bonds_to_break": ["N157–H158"], "pairs_that_the_search_drew_together": ["N157–Ru89"], "bonds_free_to_break_or_stay": ["C143–Ru89", "C144–Ru89", "O145–Ru93", "C146–Ru88", "C147–Ru88", "O149–Ru92"]}, "outcome": "One saddle was found on the path. The product has a lower form, which a learned potential found and DFT relaxed, and the way to it wasn't calculated.", "doubts": ["Some of these results are doubtful; see the notes after them."], "values": [{"quantity": "barrier, from the bound molecule to the highest saddle", "eV": {"r²SCAN+rVV10": 1.49, "optB88-vdW": 1.25, "rev-vdW-DF2": 1.36, "RPBE": 0.96}, "agreement": "The slab's 3 methods with dispersion span 0.24 eV, or 16% of r²SCAN+rVV10's value."}, {"quantity": "energy of the highest saddle, from the reactants apart", "eV": {"r²SCAN+rVV10": 0.66, "optB88-vdW": 0.63, "rev-vdW-DF2": 0.7, "RPBE": 1.28}, "agreement": "The slab's 3 methods with dispersion agree on the sign, and span 0.07 eV, or 11% of r²SCAN+rVV10's value. RPBE, without dispersion, has the same sign as r²SCAN+rVV10."}, {"quantity": "reaction energy with all the products on the surface, from the reactants apart", "eV": {"r²SCAN+rVV10": -0.07, "optB88-vdW": -0.1, "rev-vdW-DF2": 0.0, "RPBE": 0.5}, "agreement": "The slab's 3 methods with dispersion span 0.10 eV, about a value near zero. RPBE, without dispersion, has the opposite sign to r²SCAN+rVV10."}, {"quantity": "reaction energy with the by-product in the gas, from the reactants apart", "eV": {"r²SCAN+rVV10": 1.22, "optB88-vdW": 0.82, "rev-vdW-DF2": 0.85, "RPBE": -0.85}, "agreement": "The slab's 3 methods with dispersion agree on the sign, and span 0.40 eV, or 33% of r²SCAN+rVV10's value. RPBE, without dispersion, has the opposite sign to r²SCAN+rVV10."}, {"quantity": "the same, with the product in its settled form", "eV": {"r²SCAN+rVV10": 1.1, "optB88-vdW": 0.73, "rev-vdW-DF2": 0.74, "RPBE": -0.84}, "agreement": "The slab's 3 methods with dispersion agree on the sign, and span 0.37 eV, or 34% of r²SCAN+rVV10's value. RPBE, without dispersion, has the opposite sign to r²SCAN+rVV10."}, {"quantity": "desorption energy of the by-product, which includes the surface's relaxation afterwards, with no barrier searched for", "eV": {"r²SCAN+rVV10": 1.28, "optB88-vdW": 0.92, "rev-vdW-DF2": 0.86, "RPBE": -1.35}, "agreement": "The slab's 3 methods with dispersion agree on the sign, and span 0.42 eV, or 33% of r²SCAN+rVV10's value. RPBE, without dispersion, has the opposite sign to r²SCAN+rVV10."}], "states": [{"state": "the path's start", "is": "a minimum", "energy_eV": -0.01, "lengths_Å": {"H158–C143": 2.05, "N157–H158": 1.03, "N157–Ru89": 3.23, "C143–Ru89": 3.81, "C144–Ru89": 3.16, "O145–Ru93": 2.14, "C146–Ru88": 2.19, "C147–Ru88": 2.13, "O149–Ru92": 2.22}, "other_bonds_since_the_reactants": "Ru90–N157 formed"}, {"state": "the saddle", "is": "a saddle", "energy_eV": 0.66, "lengths_Å": {"H158–C143": 1.27, "N157–H158": 1.46, "N157–Ru89": 3.01, "C143–Ru89": 3.67, "C144–Ru89": 3.16, "O145–Ru93": 2.19, "C146–Ru88": 2.21, "C147–Ru88": 2.1, "O149–Ru92": 2.24}, "angles_deg": {"N157–H158–C143": 169, "Ru89–C143–H158": 48}, "imaginary_wavenumber_per_cm": 880, "bonded_neighbours_Å": {"Ru88": "C147 2.10, C146 2.21, 9 Ru at 2.68 to 2.76", "Ru89": "9 Ru at 2.55 to 2.73", "Ru92": "O149 2.24, 9 Ru at 2.56 to 2.72", "Ru93": "O145 2.19, 9 Ru at 2.56 to 2.75", "C143": "H151 1.09, H150 1.09, H158 1.27, C144 1.42", "C144": "O145 1.30, C143 1.42, C146 1.44", "O145": "C144 1.30, Ru93 2.19", "C146": "H152 1.08, C144 1.44, C147 1.45, Ru88 2.21", "C147": "O149 1.44, C146 1.45, C148 1.50, Ru88 2.10", "O149": "H156 1.01, C147 1.44, Ru92 2.24", "N157": "H160 1.02, H159 1.02, Ru90 2.09", "H158": "C143 1.27"}, "bader_charges_e": {"Ru88": 0.11, "Ru89": 0.02, "Ru92": 0.14, "Ru93": 0.15, "C143": -0.15, "C144": 0.72, "O145": -1.21, "C146": -0.14, "C147": 0.33, "O149": -1.15, "N157": -1.11, "H158": 0.31}, "work_function_eV": 3.25, "dipole_e_Å": 1.62, "other_bonds_since_the_reactants": "Ru90–N157 formed"}, {"state": "the path's end", "is": "a minimum", "energy_eV": -0.07, "lengths_Å": {"H158–C143": 1.09, "N157–H158": 2.77, "N157–Ru89": 2.16, "C143–Ru89": 4.06, "C144–Ru89": 3.23, "O145–Ru93": 2.23, "C146–Ru88": 2.21, "C147–Ru88": 2.09, "O149–Ru92": 2.25}, "bonded_neighbours_Å": {"Ru88": "C147 2.09, C146 2.21, 9 Ru at 2.68 to 2.77", "Ru89": "N157 2.16, 9 Ru at 2.57 to 2.79", "Ru92": "O149 2.25, 9 Ru at 2.55 to 2.73", "Ru93": "O145 2.23, 9 Ru at 2.58 to 2.76", "C143": "H158 1.09, H150 1.09, H151 1.10, C144 1.50", "C144": "O145 1.27, C146 1.42, C143 1.50", "O145": "C144 1.27, Ru93 2.23", "C146": "H152 1.08, C144 1.42, C147 1.47, Ru88 2.21", "C147": "O149 1.44, C146 1.47, C148 1.51, Ru88 2.09", "O149": "H156 0.99, C147 1.44, Ru92 2.25", "N157": "H159 1.02, H160 1.02, Ru90 2.10, Ru89 2.16", "H158": "C143 1.09"}, "bader_charges_e": {"Ru88": 0.11, "Ru89": 0.16, "Ru92": 0.12, "Ru93": 0.14, "C143": 0.01, "C144": 0.83, "O145": -1.22, "C146": -0.13, "C147": 0.32, "O149": -1.14, "N157": -1.13, "H158": 0.03}, "work_function_eV": 3.07, "dipole_e_Å": 1.77, "other_bonds_since_the_reactants": "Ru90–N157 formed"}, {"state": "the surface after the step", "is": "a minimum", "lengths_Å": {"N157–Ru89": 2.12}, "bonded_neighbours_Å": {"Ru88": "9 Ru at 2.57 to 2.73", "Ru89": "N157 2.12, 9 Ru at 2.60 to 2.77", "Ru92": "9 Ru at 2.55 to 2.71", "Ru93": "9 Ru at 2.55 to 2.70", "N157": "H159 1.02, H160 1.02, Ru89 2.12, Ru90 2.12"}, "bader_charges_e": {"Ru88": -0.08, "Ru89": 0.14, "Ru92": -0.07, "Ru93": -0.06, "N157": -1.14}, "work_function_eV": 3.6, "dipole_e_Å": 1.33, "other_bonds_since_the_reactants": "Ru90–N157 formed"}, {"state": "the leaving gas", "is": "a molecule of C₅H₈O₂", "lengths_Å": {"H158–C143": 1.09}, "bonded_neighbours_Å": {"C143": "H150 1.09, H151 1.09, H158 1.09, C144 1.50", "C144": "O145 1.25, C146 1.43, C143 1.50", "O145": "C144 1.25", "C146": "H152 1.08, C147 1.37, C144 1.43", "C147": "O149 1.31, C146 1.37, C148 1.49", "O149": "H156 1.03, C147 1.31", "H158": "C143 1.09"}, "bader_charges_e": {"C143": 0.01, "C144": 0.92, "O145": -1.2, "C146": -0.05, "C147": 0.67, "O149": -1.2, "H158": 0.02}, "homo_lumo_gap_eV": {"r²SCAN+rVV10": 4.08}}, {"state": "the settled product", "bonded_neighbours_Å": {"Ru88": "9 Ru at 2.56 to 2.73", "Ru89": "9 Ru at 2.53 to 2.71", "Ru92": "9 Ru at 2.55 to 2.72", "Ru93": "9 Ru at 2.55 to 2.71", "N157": "H160 1.02, H159 1.02, Ru94 2.11, Ru90 2.12"}, "bader_charges_e": {"Ru88": -0.08, "Ru89": -0.01, "Ru92": -0.07, "Ru93": -0.07, "N157": -1.16}, "work_function_eV": 3.64, "dipole_e_Å": 1.3}], "vibrations_at_its_top": {"method": "r²SCAN+rVV10, harmonic, with imaginary wavenumbers written as negative", "moving_atoms": "C5H11NO3", "zero_point_energy_less_the_reactants_eV": -0.03, "wavenumbers_per_cm": [3483, 3358, 3185, 3160, 3107, 3073, 3012, 2996, 2928, 2922, 1523, 1499, 1482, 1475, 1459, 1423, 1416, 1415, 1384, 1354, 1269, 1201, 1139, 1096, 1044, 1025, 1007, 993, 935, 923, 902, 865, 845, 817, 794, 777, 700, 661, 626, 602, 551, 492, 483, 448, 429, 406, 385, 346, 328, 296, 288, 276, 237, 186, 168, 151, 149, 111, 101, -887]}, "positions_Å": {"the saddle": "Ru88 4.03 5.42 12.50; Ru89 1.37 5.42 12.27; Ru90 -1.27 5.43 12.34; Ru92 5.38 7.77 12.30; Ru93 2.68 7.82 12.32; C143 1.38 6.32 15.83; C144 2.50 6.58 14.98; O145 2.69 7.78 14.51; C146 3.43 5.55 14.62; C147 4.83 5.90 14.39; C148 5.88 5.10 15.09; O149 5.16 7.30 14.48; H150 0.98 7.21 16.31; H151 1.49 5.46 16.48; H152 3.25 4.59 15.07; H153 6.85 5.10 14.56; H154 6.06 5.50 16.10; H155 5.58 4.05 15.17; H156 4.27 7.76 14.57; N157 -0.79 5.57 14.37; H158 0.45 5.98 15.04; H159 -1.42 6.26 14.78; H160 -0.92 4.68 14.84", "the surface after the step": "Ru88 4.05 5.47 12.30; Ru89 1.33 5.46 12.36; Ru90 -1.27 5.43 12.33; Ru92 5.35 7.76 12.29; Ru93 2.72 7.77 12.29; N157 0.01 5.42 14.02; H159 -0.05 6.23 14.62; H160 0.11 4.60 14.61"}, "notes_on_the_results": {"doubts": ["The path's start lies 0.81 eV above the adsorbed complex. No path up to it was converged, so a higher saddle may lie there."]}}], "rates": {"about": "Rates are by transition-state theory, from each named method's energies on r²SCAN+rVV10's structures, with a value for each temperature. The spread is the range of the methods' logarithms. rev-vdW-DF2 and optB88-vdW are close kin, so their agreement shows little. Gases are ideal, with their translation, rigid rotation, symmetry number and spin. Calculated vibrations are r²SCAN+rVV10's harmonic ones, of the whole molecule and of the surface's light atoms that it engages. A small imaginary one counts as real, and any under 50 cm⁻¹ is raised to that. Every site is taken to cover 0.2 nm², to match the calculated one, to ignore its neighbours and to trap each molecule that strikes it while it's empty. Desorption follows from that by detailed balance. “At once” marks a constant over kT/h, about 10¹³ s⁻¹, where this theory fails and no spread is given. A reaction's rate is how fast an unreacted site is converted for good, if that were its only reaction. A layer's group that leaves as a molecule counts as lost only once it's in the gas. The rate includes the wait for a molecule, so it can't exceed the collisions, and methods that all reach that limit may still differ on the barrier. Tunnelling, other conformers and a weakly bound molecule's free gliding are left out, so the spread isn't the whole error. These are single steps on an ideal face, and not rates of growth.", "celsius": [150, 250, 350, 450], "gas_pressure_Pa": 10, "log10_collisions_with_a_site_per_second": [4.8, 4.7, 4.7, 4.7], "the_whole_molecule": {"vibrations": "calculated", "entropy_of_adsorption_J_per_mol_K_at_250_C_and_1_bar": -166, "desorption": {"log10_prefactor_per_second_at_250_C": 17.2, "arrhenius_activation_energy_eV_at_250_C": {"r²SCAN+rVV10": 0.7, "rev-vdW-DF2": 0.53, "optB88-vdW": 0.5}, "log10_rate_constant_per_second": {"r²SCAN+rVV10": [8.8, 10.4, 11.5, 12.3], "rev-vdW-DF2": [10.9, 12.1, 12.9, "at once"], "optB88-vdW": [11.2, 12.4, "at once", "at once"], "spread": [2.4, 2.0, null, null]}}, "log10_share_of_sites_taken_if_it_did_not_react": {"r²SCAN+rVV10": [-4.0, -5.7, -6.8, -7.6], "rev-vdW-DF2": [-6.1, -7.3, -8.2, -8.8], "optB88-vdW": [-6.4, -7.6, -8.4, -9.0], "spread": [2.4, 1.9, 1.6, 1.4]}}, "reactions": [{"equation": "C₅H₇O₂* + NH₃ → Hacac + NH₂*", "vibrations": "calculated", "over_its_transition_state_from_the_bound_molecule": {"log10_prefactor_per_second_at_250_C": 13.7, "arrhenius_activation_energy_eV_at_250_C": {"r²SCAN+rVV10": 1.36, "rev-vdW-DF2": 1.23, "optB88-vdW": 1.12}, "log10_rate_constant_per_second": {"r²SCAN+rVV10": [-2.4, 0.6, 2.8, 4.3], "rev-vdW-DF2": [-0.9, 1.9, 3.8, 5.2], "optB88-vdW": [0.4, 2.9, 4.7, 5.9], "spread": [2.8, 2.3, 1.9, 1.6]}}, "log10_reverse_rate_constant_per_second": {"r²SCAN+rVV10": [5.0, 6.4, 7.4, 8.1], "rev-vdW-DF2": [5.3, 6.7, 7.6, 8.3], "optB88-vdW": [5.1, 6.5, 7.5, 8.1], "spread": [0.3, 0.3, 0.2, 0.2]}, "desorption_of_its_by_product": {"log10_prefactor_per_second_at_250_C": 19.9, "arrhenius_activation_energy_eV_at_250_C": {"r²SCAN+rVV10": 1.22, "rev-vdW-DF2": 0.79, "optB88-vdW": 0.85}, "log10_rate_constant_per_second": {"r²SCAN+rVV10": [5.4, 8.2, 10.1, 11.4], "rev-vdW-DF2": [10.5, 12.3, "at once", "at once"], "optB88-vdW": [9.8, 11.7, 13.0, "at once"], "spread": [5.1, 4.1, null, null]}}, "log10_chance_that_a_colliding_molecule_reacts_before_it_leaves": {"r²SCAN+rVV10": [-11.4, -9.8, -8.8, -8.0], "rev-vdW-DF2": [-11.7, -10.2, -9.1, -8.3], "optB88-vdW": [-10.8, -9.4, -8.4, -7.7], "spread": [0.9, 0.8, 0.7, 0.6]}, "log10_rate_per_site_per_second": {"r²SCAN+rVV10": [-6.6, -5.1, -4.0, -3.3], "rev-vdW-DF2": [-6.9, -5.4, -4.4, -3.6], "optB88-vdW": [-6.0, -4.7, -3.7, -3.0], "spread": [0.9, 0.7, 0.7, 0.6]}}]}, "notes_on_the_results": {"doubts": ["The layer is crowded, in that its weakest molecule gains 1.2 eV less than a lone one in r²SCAN+rVV10. Any one molecule's loss can relieve that, so a fast loss may only thin the layer."]}, "run_times": ["r²SCAN+rVV10 relaxation, with the learned potential PET-MAD choosing the steps, 6 runs (145 to 160 atoms): 260 to 835 s each on 16 vCPUs (AMD EPYC, Intel Xeon).", "r²SCAN+rVV10 single point, with a search for lower electronic states, 9 runs (145 to 160 atoms): 2,249 to 2,872 s each on 16 vCPUs (AMD EPYC).", "r²SCAN+rVV10 relaxation of a molecule in the DFT code, with the learned potential PET-MAD choosing the steps, 2 runs (4 to 15 atoms): 15 to 45 s each on 8 vCPUs (AMD EPYC, Intel Xeon).", "r²SCAN+rVV10 single point of a molecule in the DFT code, with a search for lower electronic states, 2 runs (4 to 15 atoms): 16 to 36 s each on 8 vCPUs (AMD EPYC, Intel Xeon).", "search for the step's paths with the learned potential PET-MAD and D3(BJ) (160 atoms): 1,307 s on 32 vCPUs (Intel Xeon).", "r²SCAN+rVV10 search for saddles and their ends in the DFT code, with the learned potential PET-MAD choosing the steps (160 atoms): 3,251 s on 16 vCPUs (AMD EPYC).", "anneals by molecular dynamics, and relaxations with a learned potential, and not DFT (145 atoms): 20 s on one shared H100.", "rev-vdW-DF2 single point, with a search for lower electronic states, 2 runs (145 to 156 atoms): 858 to 1,154 s each on 16 vCPUs (AMD EPYC).", "optB88-vdW single point, with a search for lower electronic states, 2 runs (145 to 156 atoms): 1,086 to 1,217 s each on 16 vCPUs (AMD EPYC).", "RPBE single point, with a search for lower electronic states, 2 runs (145 to 156 atoms): 746 to 1,139 s each on 16 vCPUs (AMD EPYC).", "rev-vdW-DF2 single point of a molecule in the DFT code, with a search for lower electronic states, 2 runs (4 to 15 atoms): 9 to 37 s each on 8 vCPUs (AMD EPYC).", "optB88-vdW single point of a molecule in the DFT code, with a search for lower electronic states, 2 runs (4 to 15 atoms): 11 to 28 s each on 8 vCPUs (AMD EPYC).", "RPBE single point of a molecule in the DFT code, with a search for lower electronic states, 2 runs (4 to 15 atoms): 12 to 18 s each on 8 vCPUs (AMD EPYC).", "rev-vdW-DF2 single points on 4 structures in the DFT code, with a search for lower electronic states (160 atoms): 3,717 s on 16 vCPUs (AMD EPYC).", "optB88-vdW single points on 4 structures in the DFT code, with a search for lower electronic states (160 atoms): 6,828 s on 16 vCPUs (AMD EPYC).", "RPBE single points on 4 structures in the DFT code, with a search for lower electronic states (160 atoms): 4,287 s on 16 vCPUs (AMD EPYC).", "r²SCAN+rVV10 force constants by finite differences in the DFT code, 12 runs (145 to 160 atoms): 1,419 to 8,174 s each on 16 vCPUs (AMD EPYC, Intel Xeon).", "r²SCAN+rVV10 force constants by finite differences in the DFT code, 2 runs (4 to 15 atoms): 62 to 594 s each on 8 vCPUs (AMD EPYC, Intel Xeon)."]}